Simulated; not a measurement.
{"formula": "TaFeSi", "space_group": "Cmcm", "property": "plasma frequency and Fermi velocity", "method": {"name": "r²SCAN", "program": "The DFT code and BoltzTraP2 26.3.1", "known_error": "In our tests on 28 metals, its plasma frequencies missed the measured ones by 13% in the median and were mostly too high, most of all in the magnets Fe and FeSn, at 1.7 and 2.6 times the measured."}, "notes": ["BoltzTraP2 interpolated the bands from 2680 irreducible k-points. The sums over the Fermi surface are at 300 K, without spin–orbit coupling. The plasma frequency is Drude's, unscreened. All electrons are taken to have one mean free path λ, which isn't calculated. Correlations that make electrons heavier are left out.", "These are the figures of the magnetic order that is given, and can change much with that order.", "The remaining notes are on the crystal's structure and ground state.", "r²SCAN puts the magnetic metals Cr, Fe and Co too low in energy beside many of their compounds, so one that has been made can seem unstable, most of all where that element is among its competing phases.", "r²SCAN can give a metal moments that are too large, or that the real one lacks, and can choose the wrong order."], "caution": "The crystal's structure or ground state is in some doubt; see the notes after the results.", "structure": {"cell": {"a": 3.67, "b": 9.091, "c": 4.846}, "sites": [["Ta", "4c", 0, 0.287, 0.25], ["Fe", "4a", 0, 0, 0], ["Si", "4c", 0, 0.5845, 0.25]], "relaxed_in": "r²SCAN", "starting_structure": "a calculated one from the Alexandria database"}, "values": {"plasma_frequency_eV": 2.73, "rms_fermi_velocity_1e5_m_per_s": 2.89, "resistivity_times_mean_free_path_1e-16_ohm_m2": 20.6, "lowest_plasma_frequency_eV": 2.38, "highest_plasma_frequency_eV": 3.05, "resistivity_times_mean_free_path_along_best_axis_1e-16_ohm_m2": 16.1, "resistivity_times_mean_free_path_along_worst_axis_1e-16_ohm_m2": 24.1}, "ground_state": {"method": "r²SCAN", "program": "dft", "energy_above_hull_meV_per_atom": 39, "magnetic_order": "antiferromagnetic"}, "notes_on_the_results": {"notes": ["The plasma frequency is 3.05 eV along c, 2.72 along a and 2.38 along b, with a root mean square of 2.73. On their own k-mesh, these sums have 0.46 states per eV and atom at the Fermi level.", "The resistivity times λ is 16.1 × 10⁻¹⁶ Ω m² along c, 23.8 along a and 24.1 along b, with a harmonic mean of 20.6.", "The remaining notes are on the crystal's structure and ground state.", "The crystal lies 39 meV per atom above another structure of this formula, one from the Materials Project in space group Pnma.", "In its magnetic order, a distortion strains the crystal by up to 0.3% and shifts atoms by up to 0.01 Å, which is averaged out in the structure that is given."]}, "run_times": {"this_property": ["r²SCAN single point with band energies, 12 runs (12 atoms, 540 k-points, spin-polarised): from 28 s (bands at 140 k-points) to 48 s (bands at 469 k-points) on 16 vCPUs (Intel Xeon), summing to 7.8 min.", "BoltzTraP2, band interpolation and Boltzmann transport, 4 runs (12 atoms): from 3 s (14 bands, 140 irreducible k-points) to 35 s (18 bands, 2,680 irreducible k-points) on 4 vCPUs (AMD EPYC), summing to 48 s.", "Together these used 2.1 vCPU-hours."]}}